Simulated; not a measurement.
{"formula": "MnTiCl6", "space_group": "P-31m", "property": "refractive index and optical absorption", "method": {"name": "r²SCAN+U+rVV10 by independent particles, moved to HSE06's gap, without excitons, local fields, phonons or spin–orbit coupling", "program": "dft", "known_error": "We have no test on magnets, and in our tests on 54 other crystals with direct gaps over 1.2 eV, it missed the refractive index measured below the gap by 3% on average."}, "notes": ["In a magnet one shift for all transitions is crude, and those within an ion's own shell, which colour many such crystals, are missing. Local fields would lower the index and the absorption most for light polarised perpendicular to its chains.", "The onsets share the error of HSE06's gap. In our tests on 44 magnetic insulators of 3d metals, HSE06 missed the measured gap, mostly an edge of absorption, by 0.7 eV on average, and was usually too wide.", "The remaining notes are on the crystal's structure and ground state.", "In our tests on five chlorides and bromides, the gap in r²SCAN with a U was up to 1.5 eV too narrow.", "r²SCAN+U+rVV10 can choose the wrong magnetic order, or give one to a crystal that really has none."], "structure": {"cell": {"a": 6.132, "c": 6.161}, "sites": [["Mn", "1a", 0, 0, 0], ["Ti", "1b", 0, 0, 0.5], ["Cl", "6k", 0.3083, 0, 0.2712]], "relaxed_in": "r²SCAN+U+rVV10 (U = 1.7 eV on Mn and 1.4 eV on Ti)", "starting_structure": "a calculated one from the Alexandria database"}, "values": {"refractive_index_at_long_wavelengths": 1.99, "electronic_permittivity": 3.97, "refractive_index_at_589_nm": 2.13, "refractive_index_at_589_nm_by_polarisation": {"across c": 2.07, "along c": 2.24}, "birefringence_at_long_wavelengths": 0.132, "birefringence_at_589_nm": 0.176, "abbe_number": null, "onset_of_direct_absorption_at_1_per_μm_eV": 2.59, "onset_above_band_gap_eV": 0.05, "onset_of_direct_absorption_at_10_per_μm_eV": 2.82, "direct_absorption_at_589_nm_per_μm": 0, "efficiency_of_an_ideal_solar_cell_0.5_μm_thick_by_direct_absorption_percent": 9.3}, "ground_state": {"method": "r²SCAN+U+rVV10", "program": "dft", "energy_above_hull_meV_per_atom": 62, "magnetic_order": "antiferromagnetic"}, "notes_on_the_results": {"notes": ["Every transition is moved up by 0.83 eV, which makes the least direct gap 2.58 eV, as in HSE06. The band gap in HSE06 is 2.54 eV, and without phonons nothing is absorbed between the two.", "The transition across r²SCAN+U+rVV10's least direct gap is forbidden or nearly so: its Kane energy 2|p|²/m is under 0.01 eV. The first transition at that point whose mean Kane energy is 1 eV or more lies 1.09 eV higher.", "Some polarisation reaches 1 per μm at 2.58 eV, and at 2.78 eV all of them do, a spread of 0.20 eV. By axis, it is first reached at 2.58 eV across c and 2.78 eV along c.", "Up to 10 eV, the mean ε₂, smoothed by 0.1 eV, has 6 peaks, of which the lowest in energy and the most prominent are 1.7 at 2.9 eV, 5.7 at 4.0 eV, 4.0 at 5.6 eV and 3.7 at 6.7 eV.", "The mean index rises by 0.2217 from 656 to 486 nm, for an Abbe number of 5.1, which doesn't count, since the crystal absorbs at or near those wavelengths.", "Sunlight (AM1.5G) offers 5.7 mA/cm² above the band gap of 2.54 eV, of which a film 500 nm thick on a mirror, with no reflection at its front, absorbs 4.5. With only the radiative loss of a perfect absorber with that gap, a film's efficiency would be 9.3%.", "The remaining notes are on the crystal's structure and ground state.", "The crystal's relaxation began in space group C2/m with 8 atoms in the primitive cell, and ended within 0.03 Å of the higher symmetry of space group P-31m."]}, "run_times": {"this_property": ["HSE06 single point with band energies (16 atoms, 32 k-points, bands at 1 k-point, spin-polarised): 1.7 min on 16 vCPUs (Intel Xeon).", "r²SCAN+U+rVV10 single point with independent-particle optics, 2 runs (16 atoms, 96 k-points, spin-polarised): 58 s (1 k-point for the optics, 49 empty bands) and 11 min (94 empty bands, k·p interpolation between the k-points) on 16 vCPUs.", "Together these used 3.6 vCPU-hours."]}}